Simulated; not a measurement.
{"formula": "Hf3Zr3MnTe2", "space_group": "P-62m", "property": "relaxed structure and formation energy", "method": {"name": "r²SCAN", "program": "dft", "known_error": "On magnetic metals in our tests, it missed measured formation enthalpies by 0.08 eV per atom and volumes by 2% on average. Its competing phases and elements may have used any of our builds. Put on one zero, their energies agreed within 0.13 meV per atom in nine of ten, but about one magnetic run in fifty ended in another state."}, "notes": ["A learned potential took the relaxation's first steps, and DFT finished it. No distortion of lower symmetry was looked for, except any that an order of spins or orbitals brings, so the crystal may be unstable against one.", "The values with spin–orbit coupling rest on a further run, with no atom moved and the spins started along c. All the others leave it out.", "The hull is built from a list of measured and predicted phases of these elements, in the same method. Most of those were relaxed by a learned potential and then loosely by DFT, which in a few left the potential's cell as it was.", "In our tests the cohesive energies of 22 transition metals missed by 0.4 eV per atom on average, and a compound carries its elements' errors in proportion.", "The states at the Fermi level are averaged over about 0.1 eV.", "r²SCAN can give a metal moments that are too large, or that the real one lacks, and can choose the wrong order."], "values": {"formation_energy_eV_per_atom": -0.418, "energy_above_hull_meV_per_atom": 99, "cohesive_energy_eV_per_atom": 5.3, "band_gap_eV": 0.0, "states_at_fermi_level_per_eV_per_atom": 0.55, "unenhanced_sommerfeld_coefficient_mJ_per_K2_per_mol_of_atoms": 1.3, "density_g_per_cm3": 9.77, "volume_Å3_per_atom": 21.13, "magnetic_order": "ferromagnetic", "kind_of_order_is_decided_in_this_method": true, "net_moment_μB_per_formula_unit": 2.13, "formation_energy_with_spin_orbit_eV_per_atom": -0.412, "band_gap_with_spin_orbit_eV": 0.0, "states_at_fermi_level_with_spin_orbit_per_eV_per_atom": 0.56, "dimensions_of_bonding": 3, "is_polar": false, "nearest_neighbours_Å": {"Zr–Mn": 2.63, "Hf–Te": 2.99}, "neighbours": {"Hf": "4 Te at 2.99 Å, 1 Mn at 3.12 Å, 6 Zr (4 at 3.28 and 2 at 3.30 Å) and 2 Hf at 3.65 Å", "Zr": "2 Mn at 2.63 Å (88° apart), 2 Te at 2.99 Å, 4 Zr (2 at 3.27 and 2 at 3.65 Å) and 6 Hf (4 at 3.28 and 2 at 3.30 Å)", "Mn": "6 Zr at 2.63 Å and 3 Hf at 3.12 Å", "Te": "6 Hf at 2.99 Å and 3 Zr at 2.99 Å"}, "shortest_distances_of_other_pairs_Å": {"Mn–Mn": 3.65}, "lowest_mixture_of_other_formulas": [{"formula": "Zr5Te4", "space_group": "I4/m", "share_of_atoms": 0.429, "formation_energy_eV_per_atom": -0.961, "structure_is_from": "the Materials Project"}, {"formula": "Hf", "share_of_atoms": 0.286}, {"formula": "HfMn2", "space_group": "P6_3/mmc", "share_of_atoms": 0.143, "formation_energy_eV_per_atom": -0.192, "structure_is_from": "the Materials Project"}, {"formula": "Zr6MnTe2", "space_group": "P-62m", "share_of_atoms": 0.143, "formation_energy_eV_per_atom": -0.546, "structure_is_from": "the Materials Project"}], "energy_above_that_mixture_meV_per_atom": 99}, "structure": {"cell": {"a": 7.752, "c": 3.655}, "sites": [["Hf", "3f", 0.4022, 0, 0], ["Zr", "3g", 0.7564, 0, 0.5], ["Mn", "1a", 0, 0, 0], ["Te", "2d", "1/3", "2/3", 0.5]], "relaxed_in": "r²SCAN", "before_relaxation": {"source": "a calculated one from the Open Quantum Materials Database", "space_group": "P-62m", "cell": {"a": 7.834, "c": 3.556}, "sites": [["Hf", "3f", 0.3942, 0, 0], ["Zr", "3g", 0.7549, 0, 0.5], ["Mn", "1a", 0, 0, 0], ["Te", "2d", "1/3", "2/3", 0.5]]}}, "notes_on_the_results": {"notes": ["Through its 4 Te, Hf shares edges with 6 Hf, and corners with 8 Hf (Hf–Te–Hf 133°). That count leaves out Zr and Mn.", "The formation energy is relative to hcp Hf, ω-Zr (lower in r²SCAN than its usual form), antiferromagnetic δ-Mn (lower in r²SCAN than its usual form) and trigonal Te.", "Another structure of this formula, one from OQMD in space group P-62m too but with its atoms arranged differently, lies 94 meV per atom below the crystal. That structure has a formation energy of −0.512 eV per atom and 21.2 Å³ per atom, and is listed with 9 atoms in its primitive cell. On its own mesh of k-points, that structure's gap is zero in r²SCAN (a full calculation may find another magnetic order, and a gap that differs by about 1 eV)."]}, "run_times": {"relaxation_and_ground_state": ["The learned potential PET-OMat, first guess at the structure, which DFT may not use (9 atoms): 11 s on 4 vCPUs (AMD EPYC).", "r²SCAN single point, 13 runs: from 20 s (9 atoms, 250 k-points, light settings) to 2.5 min (9 atoms, 672 k-points, spin-polarised) on 4 vCPUs (Intel Xeon), summing to 12 min.", "r²SCAN single point, 11 runs (spin-polarised): from 20 s (9 atoms, 686 k-points) to 5.0 min (36 atoms, 144 k-points, light settings) on 16 vCPUs (Intel Xeon), summing to 19 min.", "r²SCAN relaxation, 2 runs (spin-polarised): 22 s (9 atoms, 275 k-points, 6 steps) and 12 min (36 atoms, 168 k-points, 4 steps) on 16 vCPUs (Intel Xeon).", "r²SCAN single point with band energies (9 atoms, 672 k-points, bands at 132 k-points, spin-polarised): 53 s on 16 vCPUs (Intel Xeon).", "r²SCAN single point with density of states (9 atoms, 128 k-points, 1,024-point k-mesh for the density of states, spin-polarised): 29 s on 16 vCPUs (Intel Xeon).", "r²SCAN+SOC single point with density of states (9 atoms, 128 k-points, 1,024-point k-mesh for the density of states): 94 s on 16 vCPUs (Intel Xeon).", "Together these used 10 vCPU-hours."]}}